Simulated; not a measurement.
{"formula": "Cu2FeSn3S8", "space_group": "R-3m", "property": "electronic permittivity and Born charges", "method": {"name": "HSE06 perturbation theory, with the ions held, on the structure from r²SCAN, in its magnetic order and averaged over that order's domains", "program": "dft", "known_error": "In our tests of HSE06 on 15 magnetic insulators, beside four in which it gave no value or didn't finish, the electronic permittivity was typically 6% from the measured one, and no crystal's mean error was much over 10%, except in two compounds of Eu, whose values were 20 and 51% too high."}, "notes": ["HSE06, or a U, can also open a gap in a crystal that is really a metal, and an insulator's response then doesn't apply to it.", "The structure's stability wasn't tested in HSE06.", "The remaining notes are on the crystal's structure and ground state.", "A non-collinear magnetic order, of which none was calculated, may be lower.", "r²SCAN can give a metal moments that are too large, or that the real one lacks, and can choose the wrong order."], "caution": "Some of these results are doubtful; see the notes after them.", "structure": {"cell": {"a": 7.367, "c": 17.865}, "sites": [["Cu", "6c", 0, 0, 0.3855], ["Fe", "3a", 0, 0, 0], ["Sn", "9d", 0.5, 0, 0.5], ["S", "6c", 0, 0, 0.2515], ["S", "18h", 0.1584, 0.8416, 0.0823]], "relaxed_in": "r²SCAN", "starting_structure": "a calculated one from the Materials Project"}, "values": {"electronic_permittivity": null, "refractive_index": null, "principal_refractive_indices": null, "birefringence": null, "reflectance_below_the_gap": null, "electronic_polarisability_Å3_per_formula_unit": null, "electronic_permittivity_tensor": null, "born_charges_e": null}, "ground_state": {"method": "r²SCAN", "program": "dft", "energy_above_hull_meV_per_atom": 6, "magnetic_order": "antiferromagnetic"}, "notes_on_the_results": {"notes": ["The numbers that follow are only as calculated, and are too unsure to count as results. The response to a field didn't converge with the k-points of our usual mesh, and a run on a finer one gave no result.", "Electronic permittivity ε∞, with the ions held: 7.80 in the plane of a and b and 7.64 along c, with a mean of 7.75. Well below the gap and above the vibrations, the mean gives a refractive index of 2.783, and the birefringence is 0.029, with the lower index for a field along c.", "Born charges in e, as means over directions: Cu +0.66, Fe +1.88 (principal values +1.54, +1.54 and +2.55), Sn +4.09 (principal values +3.18, +3.65 and +5.43), S1 −2.22 (principal values −2.38, −2.38 and −1.92), S2 −1.84 (principal values −2.22, −1.72 and −1.57).", "The crystal has no gap in r²SCAN, and a separate run found one of 1.15 eV in HSE06. That gap is without spin–orbit coupling, which could narrow or close it.", "Where the gap without exact exchange is narrow or closed, as it is here, HSE06's electronic permittivity can be far off.", "The remaining notes are on the crystal's structure and ground state.", "In its magnetic order, a distortion shifts atoms by up to 0.02 Å, which is averaged out in the structure that is given.", "The ground state's bands, in r²SCAN, touch or overlap only slightly, and that functional can close a real gap."]}, "run_times": {"this_property": ["HSE06 single point (28 atoms, 18 k-points, spin-polarised): 1.9 min on 16 vCPUs (AMD EPYC).", "HSE06 DFPT permittivity and Born charges with their ground state, with its SCF unconverged, 3 runs (28 atoms, spin-polarised): from 3.4 min (18 k-points) to 14 min (64 k-points) on 32 vCPUs (Intel Xeon), summing to 25 min.", "HSE06 DFPT permittivity and Born charges with their ground state (28 atoms, 18 k-points, spin-polarised): 1.9 h on 32 vCPUs (Intel Xeon).", "PBEsol+U single point, 2 runs (28 atoms, 24 k-points, spin-polarised): 60 to 78 s each on 4 vCPUs (Intel Xeon).", "PBEsol+U single point (28 atoms, 75 k-points, spin-polarised): 50 s on 16 vCPUs (Intel Xeon).", "PBEsol+U search for the lowest filling of the orbitals (28 atoms, 4 k-points, spin-polarised, light settings): 3.5 min on 4 vCPUs (Intel Xeon).", "PBEsol+U single point with band energies, 2 runs (28 atoms, 75 k-points, spin-polarised): 38 s (bands at 91 k-points) and 78 s (bands at 48 k-points) on 16 vCPUs.", "Together these used 77 vCPU-hours."]}}